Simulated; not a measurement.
{"formula": "CsNa2Hg2F7", "space_group": "I4/mmm", "property": "effective masses", "method": {"name": "r²SCAN without spin–orbit coupling or phonons, as the bare bands' conductivity masses, averaged over each edge's carriers at 300 K", "program": "The DFT code and BoltzTraP2 26.3.1"}, "notes": ["A carrier's mass is the harmonic mean over directions.", "The distance to the next band is the least at one k-point, among the states within 0.1 eV of the edge.", "Spin–orbit coupling on its heavy atoms can change the masses markedly.", "Values are capped at 50 mₑ. A heavier mass is only rough, and the interpolation's noise can make it far too light.", "Coordinates of k are in the reciprocal axes of the conventional cell.", "The remaining notes are on the crystal's structure and ground state.", "The gap of a halide in r²SCAN is typically 25 to 35% too narrow, by our tests.", "With spin–orbit coupling a gap in r²SCAN is usually too narrow, so it needn't be nearer the real one than the gap without."], "caution": "Some of these results are doubtful; see the notes after them.", "structure": {"cell": {"a": 4.601, "c": 18.908}, "sites": [["Cs", "2a", 0, 0, 0], ["Na", "4d", 0, 0.5, 0.25], ["Hg", "4e", 0, 0, 0.3806], ["F", "2b", 0, 0, 0.5], ["F", "4e", 0, 0, 0.2596], ["F", "8g", 0, 0.5, 0.1246]], "relaxed_in": "r²SCAN", "starting_structure": "a calculated one from the Alexandria database"}, "values": {"electron_mass_mₑ": 0.48, "electron_masses_by_direction_mₑ": {"in the ab plane": 0.44, "along c": 0.58}, "electron_density_of_states_mass_mₑ": 0.48, "effective_density_of_conduction_states_at_300_K_per_cm3": 8.3e+18, "conduction_bottom_at": "Γ", "distance_to_the_next_conduction_band_eV": 1.51, "hole_mass_mₑ": 0.91, "hole_masses_by_direction_mₑ": {"in the ab plane": 0.61, "along c": "over 50"}, "hole_density_of_states_mass_mₑ": 3.1, "effective_density_of_valence_states_at_300_K_per_cm3": 1.4e+20, "valence_top_at": "zone-boundary point k = (0.5, 0.5, 0.5)", "distance_to_the_next_valence_band_eV": 0.0}, "ground_state": {"method": "r²SCAN", "program": "dft", "energy_above_hull_meV_per_atom": 22, "magnetic_order": "none"}, "notes_on_the_results": {"notes": ["Holes, whose edge lies at the zone-boundary point k = (0.5, 0.5, 0.5): 0.61 mₑ in the ab plane and over 13000 along c, with a harmonic mean of 0.91. Their density-of-states mass, with all bands and valleys, is 3.07 mₑ. Two bands meet at the edge, to within 5 meV.", "The gap of these bands, 1.58 eV, is well under HSE06's with spin–orbit coupling, 2.67, so their edges may be other states than the real ones, or have other shapes."], "on_the_method": {"known_error": "These bands' gap is far from HSE06's, which our tests don't cover, and a light band's mass can then be off by a factor of two or more."}}, "run_times": {"this_property": ["r²SCAN single point with band energies, 3 runs (12 atoms, 75 k-points): from 6 s (bands at 1 k-point) to 10 s (bands at 30 k-points) on 4 vCPUs, summing to 25 s.", "r²SCAN single point with band energies, 4 runs (12 atoms, 75 k-points): from 7 s to 15 s (both of those: bands at 320 k-points) on 16 vCPUs (Intel Xeon), summing to 38 s.", "BoltzTraP2, band interpolation and Boltzmann transport (12 atoms, 4 bands, 340 irreducible k-points): 8 s on 4 vCPUs (AMD EPYC).", "Together these used 12 vCPU-minutes."]}}